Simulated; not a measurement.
{"conductor": "Mo (bcc)", "boundary": "Σ5 (310)[001] symmetric tilt boundary", "disorientation_deg": 36.9, "guest": "Ti", "series": ["The resistance that guests add to the Σ5 (310)[001] symmetric tilt boundary of Mo (bcc)", "The resistance that Ti adds to conductors' grain boundaries"], "method": "Landauer transmission at zero bias between two semi-infinite perfect crystals, from plane-wave PAW DFT in our DFT code, in r²SCAN, PBEsol and LAK (the meta-GGA of Lebeda, Aschebrock and Kümmel), all on one structure. The junction's potential comes from a slab of 49 atoms, with about 15 Å or more of each crystal, k-points that span 38 Å or more, a Gaussian smearing of 0.1 eV and no search for lower electronic states. Each crystal's potential comes from a bulk run of its own. The plane waves fade out smoothly around 450 eV in r²SCAN, 330 eV in PBEsol and 570 eV in LAK. The conductance per area, G, is averaged over the electrons' energies at 300 K, with the atoms at rest, and is summed over 1,682 inequivalent k-points in r²SCAN, which the program refined. With G₁ and G₂ the perfect crystals' ballistic conductances, the specific resistance is 1/G − (1/G₁ + 1/G₂)/2, a formula that takes the arriving electrons' directions to be randomised. 1 fΩ m² is 10⁻¹⁵ Ω m². Those sizes and methods are of the cell with 6.37 guests per nm². The clean boundary has the same cutoffs, in its own repeat.", "structure_found_by": "The clean boundary is flat, ordered and at 0 K. 1,734 trials on interatomic potentials, ranked by the learned potential PET-MAD, proposed its forms. r²SCAN relaxed the best in a periodic bicrystal, whose boundaries are about 13 Å apart, and this is the lowest that ended soundly, or the simplest that ties with it. It was then set between two perfect crystals at r²SCAN's lattice, which were held at the offset of that bicrystal's grains, and r²SCAN relaxed the 19 Å between them again, in a slab with about 7 Å or more of each. At 1.27 guests per nm², a learned potential proposed the guest's sites, r²SCAN relaxed 5 of them, and the lowest sound one was taken. Each denser cell starts from that site in a smaller repeat, with no new search, so it needn't be the lowest form at its coverage, and whether it would form wasn't calculated. Every cell was relaxed as a bicrystal with guests at one of its two boundaries, whose grains could part and slide, and then between perfect crystals as the clean one was. The guests are an ordered array, and not a random one. The dilute guest had no moment over 0.1 μB, so no cell has spin.", "tests": "On 15 ordered grain boundaries in 11 conductors, 25 Å of each crystal in the slab changed the resistance by at most 0.5%. Relaxing a region about 10 Å thicker around each of those boundaries changed its resistance by at most 2%. As a second code, SIESTA with TBtrans repeated 200 of our smaller ordered boundaries in PBEsol, on the same structures and by the same formula. Of those, 95 had a guest, and 183 were drawn at random. It gave no result on 2 more. Our DFT code's whole resistance differed from SIESTA's by a median 1.3%, and by at most 20%. In seven null tests, in which the guest was the host's own atom in a shaken supercell, the resistance came within 1.5% of the clean boundary's, and our margin for a real change is twice that. Without the refined run, what the guests add in the main method moved by a median 0.2% of the clean boundary's resistance, and by at most 3%, in 51 cells of 19 cases. A null test at copper's coherent twin was then 3.6% off, so without that run the margin is 7% at a boundary that reflects under a tenth.", "lab_check": "We found no usable measurement of what a known amount of an impurity adds to a boundary's resistance. On elemental metals' clean boundaries this method missed its lab check, as in earlier studies, since real polycrystals resisted up to several times as much.", "the_dilute_site": {"about": "In r²SCAN, PBEsol and RPBE, on r²SCAN's structures, scaled to each method's lattice, at a fixed length and at 0 K. A negative energy favours the boundary over the guest's lowest site in the bulk. In 20 tests, twice the area moved such an energy by about 0.04 eV on average (3 to 6% of the mean size), and by 0.2 eV at most. The lab check above isn't of these energies.", "sort": "in place of Mo", "distance_from_the_boundary's_plane_A": 4.11, "segregation_energy_eV": {"r²SCAN": 0.05, "PBEsol": 0.06, "RPBE": 0.06}}, "by_coverage": [{"guests_per_nm2": 1.27, "guests'_spacing_along_their_rows_and_between_those_A": [9.3, 8.4], "doubts": ["Some of these results are doubtful; see the notes after them."], "results": {"r²SCAN": {"specific_resistance_fOhm_m2": 0.713, "conductance_per_fOhm_m2": 0.6542, "perfect_crystal's_ballistic_conductance_per_fOhm_m2": 1.23, "percent_of_channels_reflected": 46.6, "program's_estimate_of_the_k_sum's_error_in_the_conductance_percent": 0.8}, "PBEsol": {"specific_resistance_fOhm_m2": 0.679, "conductance_per_fOhm_m2": 0.6806, "perfect_crystal's_ballistic_conductance_per_fOhm_m2": 1.27, "percent_of_channels_reflected": 46.2, "program's_estimate_of_the_k_sum's_error_in_the_conductance_percent": 0.9}, "LAK": {"specific_resistance_fOhm_m2": 0.753, "conductance_per_fOhm_m2": 0.6256, "perfect_crystal's_ballistic_conductance_per_fOhm_m2": 1.18, "percent_of_channels_reflected": 47.1, "program's_estimate_of_the_k_sum's_error_in_the_conductance_percent": 0.8}}, "clean_boundary's_specific_resistance_fOhm_m2": {"r²SCAN": 0.668, "PBEsol": 0.638, "LAK": 0.703}, "added_resistance_fOhm_m2": {"r²SCAN": 0.045, "PBEsol": 0.042, "LAK": 0.05}, "added_as_percent_of_the_clean": {"r²SCAN": 7, "PBEsol": 7, "LAK": 7}, "agreement": "All 3 methods with a value have it raise the resistance, by 7%.", "in_r²SCAN": {"guest's_neighbours_within_1.25_times_its_shortest_bonds_A": {"Mo": [2.73, 2.73, 2.74, 2.74, 2.74, 2.75, 2.76, 2.77, 3.06, 3.13, 3.14, 3.14, 3.14, 3.15]}, "widening_over_the_clean_boundary_A": 0.0, "grains'_slide_from_the_start_A": 0.02, "largest_change_in_a_distance_under_3.5_A_from_the_start_A": 0.01, "guest's_Bader_charge_e": 1.21}, "notes_on_the_results": {"doubts": ["In r²SCAN and PBEsol and LAK this cell or the clean one lacks the second, refined self-consistent run, so their difference is less sure."]}}, {"guests_per_nm2": 3.19, "guests'_spacing_along_their_rows_and_between_those_A": [5.2, 6.0], "doubts": ["Some of these results are doubtful; see the notes after them."], "results": {"r²SCAN": {"specific_resistance_fOhm_m2": 0.782, "conductance_per_fOhm_m2": 0.6263, "perfect_crystal's_ballistic_conductance_per_fOhm_m2": 1.23, "percent_of_channels_reflected": 49.0, "program's_estimate_of_the_k_sum's_error_in_the_conductance_percent": 0.7}, "PBEsol": {"specific_resistance_fOhm_m2": 0.744, "conductance_per_fOhm_m2": 0.6519, "perfect_crystal's_ballistic_conductance_per_fOhm_m2": 1.27, "percent_of_channels_reflected": 48.5, "program's_estimate_of_the_k_sum's_error_in_the_conductance_percent": 0.7}, "LAK": {"specific_resistance_fOhm_m2": 0.827, "conductance_per_fOhm_m2": 0.5979, "perfect_crystal's_ballistic_conductance_per_fOhm_m2": 1.18, "percent_of_channels_reflected": 49.5, "program's_estimate_of_the_k_sum's_error_in_the_conductance_percent": 0.7}}, "clean_boundary's_specific_resistance_fOhm_m2": {"r²SCAN": 0.668, "PBEsol": 0.638, "LAK": 0.703}, "added_resistance_fOhm_m2": {"r²SCAN": 0.114, "PBEsol": 0.107, "LAK": 0.124}, "added_as_percent_of_the_clean": {"r²SCAN": 17, "PBEsol": 17, "LAK": 18}, "agreement": "All 3 methods with a value have it raise the resistance, by 17% to 18%.", "in_r²SCAN": {"guest's_neighbours_within_1.25_times_its_shortest_bonds_A": {"Mo": [2.72, 2.73, 2.74, 2.74, 2.74, 2.75, 2.76, 2.77, 3.05, 3.12, 3.14, 3.14, 3.15, 3.15]}, "widening_over_the_clean_boundary_A": -0.01, "grains'_slide_from_the_start_A": 0.04, "largest_change_in_a_distance_under_3.5_A_from_the_start_A": 0.04, "guest's_Bader_charge_e": 1.2}, "notes_on_the_results": {"doubts": ["In r²SCAN and PBEsol and LAK this cell or the clean one lacks the second, refined self-consistent run, so their difference is less sure."]}}, {"guests_per_nm2": 6.37, "guests'_spacing_along_their_rows_and_between_those_A": [3.2, 5.0], "doubts": ["Some of these results are doubtful; see the notes after them."], "results": {"r²SCAN": {"specific_resistance_fOhm_m2": 0.984, "conductance_per_fOhm_m2": 0.556, "perfect_crystal's_ballistic_conductance_per_fOhm_m2": 1.23, "percent_of_channels_reflected": 54.7, "program's_estimate_of_the_k_sum's_error_in_the_conductance_percent": 0.7}, "PBEsol": {"specific_resistance_fOhm_m2": 0.925, "conductance_per_fOhm_m2": 0.5828, "perfect_crystal's_ballistic_conductance_per_fOhm_m2": 1.26, "percent_of_channels_reflected": 53.9, "program's_estimate_of_the_k_sum's_error_in_the_conductance_percent": 0.7}, "LAK": {"specific_resistance_fOhm_m2": 1.06, "conductance_per_fOhm_m2": 0.5248, "perfect_crystal's_ballistic_conductance_per_fOhm_m2": 1.19, "percent_of_channels_reflected": 55.7, "program's_estimate_of_the_k_sum's_error_in_the_conductance_percent": 0.6}}, "clean_boundary's_specific_resistance_fOhm_m2": {"r²SCAN": 0.668, "PBEsol": 0.638, "LAK": 0.703}, "added_resistance_fOhm_m2": {"r²SCAN": 0.316, "PBEsol": 0.287, "LAK": 0.358}, "added_as_percent_of_the_clean": {"r²SCAN": 47, "PBEsol": 45, "LAK": 51}, "agreement": "All 3 methods with a value have it raise the resistance, by 45% to 51%.", "in_r²SCAN": {"guest's_neighbours_within_1.25_times_its_shortest_bonds_A": {"Mo": [2.73, 2.73, 2.75, 2.75, 2.75, 2.75, 2.77, 2.79, 3.05, 3.11, 3.13, 3.14], "Ti": [3.15, 3.15]}, "widening_over_the_clean_boundary_A": -0.03, "grains'_slide_from_the_start_A": 0.07, "largest_change_in_a_distance_under_3.5_A_from_the_start_A": 0.05, "guest's_Bader_charge_e": 1.18}, "notes_on_the_results": {"doubts": ["In r²SCAN and PBEsol and LAK this cell or the clean one lacks the second, refined self-consistent run, so their difference is less sure."]}}], "the_boundary": {"about": "In r²SCAN, for the clean boundary in the periodic bicrystal. A bond joins atoms within 3.8 Å. An atom is disturbed if its neighbours lie, as a root mean square, over a tenth of the shortest bond from their places in either grain.", "lattice_constants_A": [3.151, 3.151, 3.151], "energy_J_m2": 1.835, "excess_volume_A3_per_A2": 0.24, "repeat's_area_A2": 15.7, "the_boundary's_plane_is": "no mirror or glide plane", "disturbed_atoms_per_nm2": 31.9, "net_bonds_missing_per_nm2": 12.7, "shortest_distances_A": {"bicrystal": {"Mo–Mo": 2.53}, "bulk": {"Mo–Mo": 2.73}}}, "structure_at_6.37_guests_per_nm2": {"guest's_place_among_the_atoms_between_counted_from_0": 5, "repeat_in_the_plane_A": [[3.1508, 0.0, 0.0], [1.5754, 4.9818, 0.0]], "lower_crystal": {"fills_the_heights_below_A": 3.605, "vectors_A": [[3.1508, 0.0, 0.0], [-1.5754, 4.9818, 0.0], [-1.5754, 1.9927, 0.9964]], "atoms_A": [["Mo", 1.243, 3.493, 7.093]]}, "atoms_between_A": [["Mo", 1.24, 2.493, 4.103], ["Mo", 2.818, 4.487, 5.107], ["Mo", 2.817, 1.505, 6.101], ["Mo", 1.243, 3.51, 7.075], ["Mo", 1.246, 0.481, 8.085], ["Ti", 2.802, 2.495, 9.077], ["Mo", 4.393, 4.531, 10.079], ["Mo", 1.257, 1.47, 11.11], ["Mo", 2.753, 3.454, 11.968], ["Mo", 3.137, 0.489, 13.183], ["Mo", 3.555, 3.415, 14.365], ["Mo", 1.879, 1.421, 15.294], ["Mo", 1.894, 4.433, 16.284], ["Mo", 3.463, 2.426, 17.293], ["Mo", 1.886, 0.438, 18.276], ["Mo", 1.886, 3.429, 19.272], ["Mo", 3.467, 1.43, 20.277], ["Mo", 3.466, 4.42, 21.268], ["Mo", 1.888, 2.43, 22.27]], "upper_crystal": {"fills_the_heights_above_A": 22.767, "vectors_A": [[-3.1508, 0.0, 0.0], [1.5754, -4.9818, 0.0], [1.5754, -1.9927, 0.9964]], "atoms_A": [["Mo", 1.889, 3.425, 19.279]]}}, "notes_on_the_results": {"doubts": ["In r²SCAN the guest hardly binds to this boundary, if at all, so it wouldn't gather there. Its site lies 4.1 Å from the plane, inside a grain."]}, "run_times": ["r²SCAN relaxation between two leads, in our DFT code, 2 runs (33 atoms): 31 to 76 s each on 16 vCPUs (AMD EPYC, Intel Xeon 6975P-C).", "r²SCAN relaxation of a bicrystal and its third vector, in our DFT code (130 atoms): 26 s on one H100.", "r²SCAN relaxation of a bicrystal and its third vector, in our DFT code (130 atoms): 11 s on one H200.", "r²SCAN relaxation between two leads, in our DFT code, 2 runs (66 to 165 atoms): 24 to 35 s each on one H100.", "r²SCAN transmission in our DFT code, 2 runs (98 to 245 atoms): 103 to 385 s each on one H100.", "PBEsol transmission in our DFT code, 2 runs (98 to 245 atoms): 111 to 331 s each on one H100.", "LAK transmission in our DFT code, 2 runs (98 to 245 atoms): 131 to 539 s each on one H100.", "r²SCAN transmission in our DFT code, 2 runs (49 atoms): 608 to 783 s each on 16 vCPUs (AMD EPYC).", "PBEsol transmission in our DFT code, 2 runs (49 atoms): 1,043 to 1,382 s each on 16 vCPUs (Intel Xeon 6975P-C, Intel Xeon Platinum 8488C).", "LAK transmission in our DFT code, 2 runs (49 atoms): 961 to 970 s each on 16 vCPUs (AMD EPYC).", "r²SCAN relaxation of a bicrystal and its third vector, in our DFT code, 4 runs (26 to 52 atoms): 18 to 82 s each on 16 vCPUs (AMD EPYC)."]}